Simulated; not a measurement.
{"formula": "NaBi2USe6", "space_group": "R3", "property": "orbital make-up of the electronic states", "method": {"name": "r²SCAN+rVV10, with Löwdin's projections of the states", "program": "our DFT code", "known_error": "In our tests on 61 crystals, our DFT code and VASP agreed within 0.05 eV on a centre and 1 point on a share nine times in ten, but another choice of orbitals often changes a share by 10 to 60% of itself, and typically moves a centre by 0.1 eV, or by 0.3 for an early metal's d and 0.7 for a metal's p."}, "notes": ["Our DFT code projects the states on free atoms' orbitals, made orthogonal by Löwdin's method, and our own script averages over energy, so counts and shares are approximate.", "A shell's centre is the mean energy of the middle 80% of its filled states, over all its element's atoms, and its marks are the means around their 10% and 90% points. Its count includes its share of the bonds, so a formally empty shell has one too.", "Energies are from the valence-band top, and states are counted down to −12 eV, or −17 for Bi 6s, Bi 6p, U 6d and Se 4p. A shell may have gaps between its marks, so its centre is a mean and needn't be a level. Weight in a distant band can pull a mark far out, and the centre too.", "In reality the 5f states of U are much changed by spin–orbit coupling and by correlation, which are left out, so their figures are only a rough guide.", "The shares of the highest filled and the lowest empty state are means over any states that are degenerate with them. Those within 0.3 eV can differ, since a flatter band nearby can outweigh that state.", "The rest of the states lies in shells that aren't named, such as most elements' outer s, or in no orbital, as between the atoms. Most metals' empty p shells aren't projected on, so their neighbours' counts and shares take in part of that weight.", "The d shell of U is wide enough to take in part of the neighbours' states, so its weight in the filled states can be too high.", "These states are calculated without spin–orbit coupling, which would split Bi 6p and Se 4p, and could mix or swap the make-up of the band edges.", "The remaining notes are on the crystal's structure and ground state.", "A partly filled 5f shell has several states in r²SCAN, and a calculation can end in one that is up to 0.1 eV per atom above the lowest, with another gap and another ranking of the magnetic orders.", "The ground state's moments on uranium are the spins alone, without the orbital moments that spin–orbit coupling brings. The real moments on uranium, and their order, may be quite different, or they may vanish.", "r²SCAN puts the filled 5f levels of uranium too high and the empty ones too low, so the real gap may be much wider than r²SCAN's.", "The ground state's two gaps alone don't show whether spin–orbit coupling has inverted the bands.", "With spin–orbit coupling a gap in r²SCAN+rVV10 is usually too narrow, unless the bands are inverted, so it needn't be nearer the real one than the gap without.", "r²SCAN+rVV10 can choose the wrong magnetic order, or give one to a crystal that really has none."], "caution": "The crystal's structure or ground state is in some doubt; see the notes after the results.", "values": {"filled_shells": {"Bi 6s": {"electrons_per_atom": 1.9, "centre_eV": -10.2, "lower_mark_eV": -13.1, "upper_mark_eV": -3.6}, "Bi 6p": {"electrons_per_atom": 2.2, "centre_eV": null, "lower_mark_eV": null, "upper_mark_eV": -1.8}, "U 6d": {"electrons_per_atom": 2.6, "centre_eV": null, "lower_mark_eV": null, "upper_mark_eV": -1.1}, "U 5f": {"electrons_per_atom": 2.8, "centre_eV": -0.74, "lower_mark_eV": -1.9, "upper_mark_eV": -0.2}, "Se 4p": {"electrons_per_atom": 4.5, "centre_eV": -1.85, "lower_mark_eV": -3.7, "upper_mark_eV": -0.6}}, "shares_within_0.3_eV_of_the_valence_band_top_percent": {"U 5f": 74, "Se 4p": 22, "Bi 6s": 2, "U 6d": 1, "the rest": 1}, "shares_within_0.3_eV_of_the_conduction_band_bottom_percent": {"U 5f": 66, "Se 4p": 23, "Bi 6p": 5, "U 6d": 1, "the rest": 4}, "shares_of_the_highest_filled_state_percent": {"Se 4p": 66, "Bi 6s": 14, "U 5f": 13, "U 6d": 4, "Bi 6p": 1, "the rest": 2}, "shares_of_the_lowest_empty_state_percent": {"U 5f": 66, "Se 4p": 21, "Bi 6p": 6, "U 6d": 3, "the rest": 4}, "other_spins_edge_below_the_valence_band_top_eV": 0.0, "other_spins_edge_above_the_conduction_band_bottom_eV": 0.45, "top_and_bottom_have_opposite_spins": false}, "structure": {"cell": {"a": 7.245, "c": 19.407}, "sites": [["Na", "3a", 0, 0, 0], ["Bi", "3a", 0, 0, 0.1941], ["Bi", "3a", 0, 0, 0.7007], ["U", "3a", 0, 0, 0.5085], ["Se", "9b", 0.0037, 0.7033, 0.5972], ["Se", "9b", 0.03, 0.332, 0.0992]], "relaxed_in": "r²SCAN+rVV10", "starting_structure": "a calculated one from the Alexandria database"}, "ground_state": {"method": "r²SCAN+rVV10", "program": "our DFT code", "energy_above_hull_meV_per_atom": 70, "magnetic_order": "ferromagnetic", "kind_of_order_is_decided_in_this_method": false}, "notes_on_the_results": {"notes": ["Part of Bi 6p lies far down, among the s bands, which pull its lower mark down to −10.3 eV, and can pull its centre too, which comes out at −3.80 eV, so neither is given as a value.", "Part of U 6d lies far down, among the s bands, which pull its lower mark down to −12.3 eV, and can pull its centre too, which comes out at −4.03 eV, so neither is given as a value.", "The remaining notes are on the crystal's structure and ground state.", "The magnetic order is undecided, since the lowest states are too close to rank with confidence. The spins lie 7.2 Å or more apart and hardly couple, so they would be paramagnetic at all but the lowest temperatures."]}, "run_times": {"this_property": ["Our DFT code, r²SCAN+rVV10 single point with density of states (10 atoms, 5×5×5 k-mesh, 10×10×10 k-mesh for the density of states, spin-polarised): 3.2 min on 16 vCPUs (Intel Xeon)."]}}